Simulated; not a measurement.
{"series": "CC(O)CHC(CF2)O*, on the clean faces of conductors", "what_changes": "the face", "about": "These values are gathered from the members' own records, and the series may have further members that aren't given here. A pair of members is compared in the methods that have both. The methods disagree on it if two put it in opposite orders, each by more than any stated margin, and it's otherwise too close to tell if one is within that margin. Signs are counted likewise. A percentage is null where the mean size is within the margin. Agreement between methods doesn't show that they're right.", "quantities": [{"quantity": "the energy of 5 CH4(g) + 2 H2O(g) + 2 HF(g) → CC(O)CHC(CF2)O* + 12.5 H2(g), in eV", "methods_and_checks": ["Plane-wave PAW DFT. rev-vdW-DF2 made the structures and vibrations, from starts that learned potentials proposed, and r²SCAN+rVV10, optB88-vdW and RPBE are single points on those structures. optB88-vdW is close kin to rev-vdW-DF2, so their agreement shows little, and RPBE has no dispersion, so it binds large fragments too weakly. A star marks what is adsorbed. Each fragment is alone in its cell on a clean face, where a film that grows is crowded and rough. Energies are electronic, with no zero-point energy unless they say so. Against 9 binding energies of H, O and small molecules on Ru, Rh and Ir, derived from measurements, the mean absolute error was 0.33 eV (29% of the mean size) in rev-vdW-DF2, 0.49 (43%) in r²SCAN+rVV10, 0.33 (29%) in optB88-vdW and 0.29 (25%) in RPBE. In rev-vdW-DF2, all of them were too strong. RPBE's error is mostly that of NH₃ and two alkanes, which it binds too weakly or not at all. In rev-vdW-DF2, 7 differences between them of over 0.2 eV (0.61 on average) were 25% off, and 100% had the right sign. So rev-vdW-DF2 missed our pass mark (0.2 eV and 25%, with differences under 50% off and 85% right in sign). Trends between faces are barely tested. No measured case had a halogen, a precursor or a large ligand, or was on Mo or a compound."], "members": [{"member": "Cu(111)", "rev-vdW-DF2": 10.57, "r²SCAN+rVV10": 11.11, "optB88-vdW": 10.36, "RPBE": 12.97}, {"member": "η₂-CuAl(001)", "rev-vdW-DF2": 6.68, "r²SCAN+rVV10": 7.53, "optB88-vdW": 6.25, "RPBE": 9.01}, {"member": "θ-CuAl₂(101)", "rev-vdW-DF2": 7.41, "r²SCAN+rVV10": 8.12, "optB88-vdW": 7.04, "RPBE": 10.01}], "agreement": {"margin": 0.05, "all methods but RPBE": {"on_each_member's_sign": {"agree": 3, "disagree": 0}, "on_each_pair's_order": {"agree": 3, "disagree": 0}}, "all methods": {"on_each_member's_sign": {"agree": 3, "disagree": 0}, "on_each_pair's_order": {"agree": 3, "disagree": 0}}, "r²SCAN+rVV10 against rev-vdW-DF2": {"on_each_member's_sign": {"agree": 3, "disagree": 0}, "on_each_pair's_order": {"agree": 3, "disagree": 0}, "mean_difference": 0.7, "mean_absolute_difference_as_percent_of_the_mean_size": 8.5, "mean_absolute_difference_in_changes_between_members_as_percent_of_their_mean_size": 8.0}, "optB88-vdW against rev-vdW-DF2": {"on_each_member's_sign": {"agree": 3, "disagree": 0}, "on_each_pair's_order": {"agree": 3, "disagree": 0}, "mean_difference": -0.337, "mean_absolute_difference_as_percent_of_the_mean_size": 4.1, "mean_absolute_difference_in_changes_between_members_as_percent_of_their_mean_size": 5.7}, "RPBE against rev-vdW-DF2": {"on_each_member's_sign": {"agree": 3, "disagree": 0}, "on_each_pair's_order": {"agree": 3, "disagree": 0}, "mean_difference": 2.44, "mean_absolute_difference_as_percent_of_the_mean_size": 29.7, "mean_absolute_difference_in_changes_between_members_as_percent_of_their_mean_size": 6.9}}}]}